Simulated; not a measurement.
{"formula": "K2SrHfTe4", "space_group": "P2/m", "property": "spin–orbit splittings at the band edges", "method": {"name": "r²SCAN with spin–orbit coupling", "program": "dft", "known_error": "In our tests on 11 semiconductors with no atom heavier than tellurium, r²SCAN's split-off energies were typically 5% under the measured ones (in Carrier and Wei, arXiv:cond-mat/0403409), while its gaps are usually too narrow, and its spin splittings have had only one test against measurement (Sakano et al., arXiv:1205.3005)."}, "notes": ["The bands, and so the gap, were made self-consistent with spin–orbit coupling, with no atom moved.", "The crystal has an inversion, which with time reversal keeps every level twofold, so no band's spins are split.", "The remaining notes are on the crystal's structure and ground state.", "Without spin–orbit coupling, a narrow gap in r²SCAN+rVV10 of a compound of Sb, Te, Hg or Tl can be too wide as well as too narrow.", "With spin–orbit coupling a gap in r²SCAN+rVV10 is usually too narrow, so it needn't be nearer the real one than the gap without."], "caution": "Some of these results are doubtful; see the notes after them.", "values": {"r²SCAN_gap_without_the_coupling_eV": 0.66, "r²SCAN_gap_with_the_coupling_eV": 0.49, "valence_top_at": "Γ", "conduction_bottom_at": "Γ", "valence_spin_splitting_meV": 0, "valence_spin_splitting_coefficient_α_eV_Å": 0, "conduction_spin_splitting_meV": 0, "conduction_spin_splitting_coefficient_α_eV_Å": 0}, "structure": {"cell": {"a": 7.926, "b": 4.41, "c": 8.433, "beta": 106.87}, "sites": [["K", "1a", 0, 0, 0], ["K", "1e", 0.5, 0.5, 0], ["Sr", "1f", 0, 0.5, 0.5], ["Hf", "1g", 0.5, 0, 0.5], ["Te", "2m", 0.2721, 0, 0.7132], ["Te", "2n", 0.2925, 0.5, 0.2972]], "relaxed_in": "r²SCAN+rVV10", "starting_structure": "a calculated one from the Alexandria database"}, "ground_state": {"method": "r²SCAN+rVV10", "program": "dft", "energy_above_hull_meV_per_atom": 33, "magnetic_order": "none"}, "notes_on_the_results": {"notes": ["Without the coupling, the valence edge at Γ has three levels within 616 meV. With it, the second pair of levels there lies 353 meV lower than the first, and the third 1.11 eV lower. The closest fit to one threefold level has a split-off energy of 821 meV. That doesn't count as a value, since levels so far apart may be unrelated, and fit by chance.", "Without the coupling, the conduction edge isn't a threefold level that lies clear of the other bands, so it gets no split-off energy."]}, "run_times": {"this_property": ["r²SCAN single point, 2 runs (8 atoms): 17 s (36 k-points) and 27 s (140 k-points) on 4 vCPUs (Intel Xeon).", "r²SCAN single point with band energies (8 atoms, 80 k-points, bands at 137 k-points): 19 s on 16 vCPUs (Intel Xeon).", "r²SCAN single point with band energies (8 atoms, 80 k-points, bands at 5 k-points): 33 s on 4 vCPUs (Intel Xeon).", "r²SCAN+SOC single point with band energies (8 atoms, 54 k-points, with a search for the band edges over many further k-points): 14 s on 16 vCPUs (Intel Xeon).", "Together these used 14 vCPU-minutes."]}}